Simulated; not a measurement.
{"molecule": "MnI(CO)2", "what": "The cross section and rate for the ionisation of dicarbonyliodomanganese by electrons, with its polarisability, in the gas", "formula": "C2IMnO2", "ligands": {"CO": "carbonyl"}, "about": "Each species is calculated as one molecule in vacuum, in its lowest form found. Molecules are chosen to fill series, and some have never been made.", "series": ["The ions of MI(CO)2, in the gas", "The ions of Mn(CO)2X, in the gas", "The ions of MnI(CO)ₙ, in the gas"], "method": {"structure": "The lowest form found of the neutral, a quintet, from starts that the learned potential OrbMol-v2 proposed. It was relaxed in ωB97X-D3(BJ), in PySCF.", "cross_section": "The binary-encounter-Bethe (BEB) model of Kim and Rudd (Phys. Rev. A 50, 3954), a formula with no fitted constant, on the binding and kinetic energies of Hartree–Fock orbitals from PySCF 2.15.1. Those are in def2-TZVP. The level with the largest share (84%) of the orbital that ωB97X-D3(BJ)'s ion lacks is moved to ωB97M-V's vertical ionisation energy, as is any that lies above that, and the others keep Hartree–Fock's energies, which are often too deep. The rates depend strongly on those levels, so they're rougher than the peak. It's the total over all the ions that a collision gives, but leaves out excitation followed by autoionisation. Orbitals of like energies are listed together. Atoms beyond Ne have that basis uncontracted, and SBKJC core potentials, after Huo and Kim (Chem. Phys. Lett. 319, 576). Ionisation from those cores is left out.", "on_G₀W₀'s_levels": "The same sum, on ωB97X-D3(BJ)'s orbitals in that basis, with their binding energies from PySCF's G₀W₀ (density-fitted, by analytic continuation), and with no level moved. Each estimates a band of the photoelectron spectrum, without spin–orbit coupling, though beyond about 20 eV a real band often breaks up into satellites. Levels that DFT puts deeper than 40 eV only keep DFT's energies, and are marked so. A level's make-up is Löwdin's, in the free atoms' orbitals. Each spin has levels of its own, which only roughly stand for the ion's multiplets.", "dipole_and_polarisability": "ωB97M-V without its VV10 term, in PySCF, with all electrons in x2c-TZVPPall and diffuse functions. The polarisability is the electronic part alone, from the dipole in small static fields."}, "checks_against_measurements": ["On 1 measured peak cross section of a transition metal's compound, BEB on Hartree–Fock's levels is off by 0.30 Å² (2.0%), but that is too few to judge. BEB on G₀W₀'s levels is off by 9.7%.", "The rates, and the cross sections away from the peak, aren't checked.", "On 23 measured first photoelectron bands of transition metals' compounds (mostly closed shells), G₀W₀ is off by a mean of 0.25 eV (2.6%) and at most 0.7 eV, which passes the limit of 5% that was set beforehand. Their deeper levels aren't checked.", "On 16 measured polarisabilities (of hydrides, halides, three metallocenes and OsO4), ωB97M-V is off by a mean of 0.31 Å³ (3.6%), which passes the limit of 6% that was set beforehand, as do its trends. It had no case like this one, so this counts as unchecked."], "doubts": ["Some of these results are doubtful; see the notes after them."], "vertical_ionisation_energy_eV": {"ωB97M-V": 7.45, "PBE0-D3(BJ)": 7.56, "r²SCAN-D4": 7.68, "B2GP-PLYP-D3(BJ)": 7.15, "CCSD(T)": 7.16}, "Hartree–Fock_orbitals_[binding_eV,kinetic_eV,electrons]": [[6.7, 41.6, 1, "moved to the ionisation energy"], [9.5, 19.7, 1], [9.6, 15.1, 1], [9.7, 12.7, 2], [10.6, 20.9, 1], [10.9, 16.1, 1], [14.4, 104.2, 1], [16.4, 119.3, 1], [17.0, 124.4, 2], [17.3, 115.9, 1], [17.4, 51.2, 2], [17.7, 52.5, 2], [17.9, 89.1, 1], [18.1, 104.4, 2], [18.6, 46.7, 1], [18.8, 54.5, 2], [19.1, 84.7, 1], [19.5, 110.1, 1], [22.4, 70.1, 3], [22.8, 64.8, 1], [23.4, 12.6, 1], [23.4, 14.0, 1], [41.7, 78.2, 4], [61.4, 91.8, 3], [75.4, 94.5, 3], [100.3, 50.2, 1], [112.0, 51.1, 1], [309.8, 436.1, 4], [562.7, 794.4, 4]], "BEB_cross_section_Å²": {"8 eV": 0.0604, "10 eV": 0.439, "12 eV": 1.69, "15 eV": 3.5, "20 eV": 5.94, "30 eV": 9.67, "50 eV": 12.5, "70 eV": 13.1, "100 eV": 12.8, "200 eV": 10.4, "500 eV": 6.31, "1000 eV": 3.9}, "its_peak": {"eV": 72, "Å²": 13.1}, "BEB_rate_coefficient_for_Maxwellian_electrons_m³_per_s": {"kT = 2 eV": {"value": 7.9e-16, "with_the_methods'_highest_and_lowest_ionisation_energies": [7.5e-16, 8.6e-16]}, "kT = 3 eV": {"value": 4.8e-15, "with_the_methods'_highest_and_lowest_ionisation_energies": [4.7e-15, 5.1e-15]}, "kT = 5 eV": {"value": 2.5e-14, "with_the_methods'_highest_and_lowest_ionisation_energies": [2.4e-14, 2.5e-14]}, "kT = 10 eV": {"value": 1.1e-13, "with_the_methods'_highest_and_lowest_ionisation_energies": [1e-13, 1.1e-13]}}, "on_G₀W₀'s_levels": {"G₀W₀_levels_[binding_eV,kinetic_eV,electrons,make-up]": [[7.1, 77.6, 1, "46% Mn 3d, 27% C 2p"], [8.4, 51.3, 1, "79% I 5p"], [9.0, 22.8, 1, "94% I 5p"], [9.1, 14.0, 2, "96% I 5p"], [9.4, 50.1, 1, "62% I 5p, 20% Mn 3d"], [10.1, 23.2, 1, "83% I 5p"], [10.3, 110.5, 1, "55% Mn 3d, 21% I 5p"], [10.9, 123.7, 1, "74% Mn 3d"], [11.4, 150.3, 2, "89% Mn 3d"], [11.4, 163.4, 1, "96% Mn 3d"], [15.4, 51.4, 1, "41% C 2s, 30% C 2p"], [15.8, 68.4, 1, "29% C 2s, 25% Mn 3d"], [16.4, 47.6, 1, "29% C 2p, 27% O 2p"], [16.6, 53.6, 3, "53% O 2p, 29% C 2p"], [17.0, 54.6, 6, "68% O 2p, 29% C 2p"], [19.9, 11.5, 2, "92% I 5s"], [19.9, 69.5, 4, "53% O 2p"], [35.9, 79.4, 4, "58% O 2s"], [55.7, 91.9, 3, "99% Mn 3p", "DFT's"], [61.3, 93.7, 3, "99% Mn 3p", "DFT's"], [88.5, 50.1, 1, "98% Mn 3s", "DFT's"], [93.7, 50.8, 1, "98% Mn 3s", "DFT's"], [283.7, 435.4, 4, "99% C 1s", "DFT's"], [526.4, 793.7, 4, "100% O 1s", "DFT's"]], "BEB_cross_section_Å²": {"8 eV": 0.0635, "10 eV": 0.704, "12 eV": 2.07, "15 eV": 3.97, "20 eV": 6.81, "30 eV": 11.2, "50 eV": 14.5, "70 eV": 15.3, "100 eV": 15.0, "200 eV": 12.2, "500 eV": 7.47, "1000 eV": 4.61}, "its_peak": {"eV": 75, "Å²": 15.3}, "BEB_rate_coefficient_for_Maxwellian_electrons_m³_per_s": {"kT = 2 eV": 9.8e-16, "kT = 3 eV": 5.8e-15, "kT = 5 eV": 2.9e-14, "kT = 10 eV": 1.2e-13}, "agreement": "Its first level, at 7.15 eV, is 4% below ωB97M-V's vertical ionisation energy without its spin–orbit shift. Its peak is 16% above that on Hartree–Fock's levels, and its rate at kT = 3 eV is 19% above theirs."}, "in_ωB97M-V": {"dipole_moment_D": 4.26, "mean_polarisability_Å³": 16.1}, "atoms_in_ωB97X-D3(BJ)_Å": "Mn 0.000 0.000 0.000; I -1.471 -1.157 -1.675; C -0.358 0.512 1.931; O -0.568 0.794 3.008; C 1.900 0.695 -0.185; O 2.958 1.080 -0.298", "notes_on_the_results": {"doubts": ["In the reference determinant of B2GP-PLYP-D3(BJ), MnI(CO)2 is a mixture of spins (⟨S²⟩ is 6.57, against 6.00 for a pure quintet), which makes B2GP-PLYP-D3(BJ) less sure."]}, "run_times": ["ωB97X-D3(BJ) relaxations of a neutral species, with its vibrations, and its single points in four functionals and with spin–orbit coupling, and its ions at that structure, its Hartree–Fock orbitals and its dipole in small fields, in PySCF (6 atoms): 1,507 s on 8 vCPUs (AMD EPYC).", "ωB97X-D3(BJ) single points of a neutral and its cation, with the neutral's Hartree–Fock orbitals and G0W0 levels, in PySCF (6 atoms): 206 s on 4 vCPUs (AMD EPYC)."]}